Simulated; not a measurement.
{"formula": "TiMn", "space_group": "Pm-3m", "property": "magnetocrystalline anisotropy and orbital moments", "method": {"name": "r²SCAN with spin–orbit coupling, in the projected form, by second variation, summed by tetrahedra", "program": "dft", "known_error": "On 20 ferromagnetic metals in our tests, given their measured structures and orders, it had the measured easy direction for 16 and the anisotropy constant within a factor of two for 10, but another order can reverse its sign. r²SCAN has no unique form for spins that can tilt. On 60 random magnets with small cells, in the DFT code but with smearing, older PAW data and coarser k-meshes, the spin–orbit part in its multicollinear form, which we trust less, differed from the projected form's by a median of 21%, and had the other sign for 6. In the projected form, second variation came within 10% of self-consistent runs for 56 of the 58 of those that had both."}, "notes": ["The anisotropy is for 0 K, and includes the dipolar energy. We haven't tested the orbital moments against measurements.", "The remaining notes are on the crystal's structure and ground state.", "r²SCAN can give a metal moments that are too large, or that the real one lacks, and can choose the wrong order."], "caution": "The crystal's structure or ground state is in some doubt; see the notes after the results.", "values": {"anisotropy_constant_MJ_per_m3": -0.039, "anisotropy_energy_meV_per_magnetic_atom": -0.0068, "easy_plane_at_right_angles_to": "c", "direction_is_clear_of_the_k_point_error": true, "field_that_turns_it_out_of_the_plane_T": 0.24, "spin_magnetisation_T": 0.4, "orbital_moments_μB": {"spins along c": {"Ti": -0.009, "Mn": 0.01}, "spins along a": {"Ti": -0.009, "Mn": 0.01}}}, "structure": {"cell": {"a": 3.029}, "sites": [["Ti", "1a", 0, 0, 0], ["Mn", "1b", 0.5, 0.5, 0.5]], "relaxed_in": "r²SCAN", "starting_structure": "a calculated one, made by putting other elements into a structure from the Materials Project or the Crystallography Open Database and relaxing it with the learned potential PET-OMat"}, "ground_state": {"method": "r²SCAN", "program": "dft", "energy_above_hull_meV_per_atom": 0, "magnetic_order": "ferrimagnetic", "kind_of_order_is_decided_in_this_method": false}, "notes_on_the_results": {"notes": ["Spin–orbit coupling is added to the collinear state by second variation. In r²SCAN the spin moments within atomic spheres are Ti −0.80; Mn 2.55 and 1.64 μB. The magnetic atoms are taken to be those of Mn.", "The spins lie in the plane at right angles to c. Along c they cost 0.0068 meV per magnetic atom more, so K = −0.0392 MJ/m³, to within about 0.0063 from the k-points and how they are summed. The order has less symmetry than the crystal, and these directions are for one of its domains.", "In meV per magnetic atom, the energy along a less that along c is made of −0.0051 from spin–orbit coupling in second variation with smearing, +0.0022 from removing the smearing and −0.0038 from the dipolar fields between the atoms (without a sample's shape). Half the change in each element's spin–orbit energy is Ti +0.0003, Mn −0.0057. That splits what two elements cause together equally between them, and would add up to the first part if second order were exact.", "Orbital moments are means over a site's atoms, projected on orthogonalised (Löwdin) atomic orbitals, in second variation, and positive where parallel to the atom's spin.", "As a magnet it has no easy axis, and so no magnetic hardness.", "The dipolar part is summed over the spin density of the run without spin–orbit coupling. It leaves out each atom's field on itself, taking an atom to be all the points that lie nearest to it. With touching spheres as the atoms, it would be −0.0037 meV per magnetic atom, in place of −0.0038.", "In its projected form, r²SCAN sees the spin density only along the direction that is being tested, so a tilt of the spins away from that direction has no exchange field.", "The finest k-mesh has 6,912 points. The directions' energies are summed on it by tetrahedra, which have no smearing but converge more slowly with the k-mesh. The density, the spin and orbital moments and the elements' shares have a Gaussian smearing of 0.1 eV. The PAW data and the cutoff, of 528 eV, are the defaults of the DFT code.", "The remaining notes are on the crystal's structure and ground state.", "The magnetic order is undecided, since the lowest states are too close to rank with confidence.", "In its magnetic order, a distortion strains the crystal by up to 0.3% and shifts atoms by up to 0.05 Å, which is averaged out in the structure that is given."]}, "run_times": {"this_property": ["r²SCAN single point (4 atoms, 864 k-points, spin-polarised): 26 s on 4 vCPUs (Intel Xeon).", "NumPy and SciPy, dipolar sum over the spin density: 2 s on 4 vCPUs (Intel Xeon).", "r²SCAN single point with force-theorem magnetic anisotropy, continued from the converged state (4 atoms, 864 k-points, 6,912-point k-mesh for the non-self-consistent bands, spin-polarised): 3.1 min on 4 vCPUs (Intel Xeon).", "Together these used 14 vCPU-minutes."]}}